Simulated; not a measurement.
{"step": "Cu(hfac)(cod)* → Cu(cod)* + hfac*", "covered_by": "CH3*, 7 in the cell, or 3.8 a nm²", "abbreviations": {"cod": "1,5-cyclooctadiene, C8H12", "hfac": "hexafluoroacetylacetonate, C5HO2F6"}, "face": "θ-CuAl₂(001)", "about": "Part of a network of reactions for the thermal atomic layer deposition of CuAl2 on itself. The slab was cut from the crystal at rev-vdW-DF2's lattice (a = 6.044, c = 4.870 Å), and is 7.1 Å thick, with its lowest 55% of atoms held and Al outermost. In rev-vdW-DF2 it had the lowest surface energy of 29 endings of 9 low-index faces that aren't polar, each in its smallest cell, at chemical potentials midway between those of the film's equilibria with its two neighbouring solids. In rev-vdW-DF2's tests of this slab with Cl, CO and an adatom, a finer k-mesh than the energies' moved an energy of adsorption by up to 0.07 eV (5.8%), a wider cell (where the site was the same) by 0.02 eV (1.8%), and more held layers by 0.10 eV (8.0%), where the percentages are of those energies' mean size. The film is taken to be this form of the crystal, though it may grow in another, or be amorphous.", "method": "Plane-wave PAW DFT in our DFT code. rev-vdW-DF2 made the structures and vibrations, from starts that learned potentials proposed, and r²SCAN+rVV10, optB88-vdW and RPBE are single points on those structures. optB88-vdW is close kin to rev-vdW-DF2, so their agreement shows little. RPBE has no dispersion, so it binds large fragments too weakly, to the slab and to each other. A star marks what is adsorbed. Energies are electronic, with no zero-point energy unless they say so. PET-MAD ran with D3 dispersion. The slab is Al80Cu30, with its lowest 60 atoms held, in a cell of 1.83 nm² by 27.5 Å, with a dipole correction. Its k-mesh is 2×2 shifted for structures and 3×3 for energies, which are extrapolated from a Gaussian smearing of 0.2 eV. Each energy had a search for lower electronic states. rev-vdW-DF2's also tested for a magnet, and the other methods have spin only where it found one. In a bond or a structure the slab's atoms are marked (s) and the layer's (l), and z is from the slab's highest atom under the layer alone. Atoms count as bonded within 1.22 times the sum of their covalent radii plus 0.1 Å, and hollows of different stacking aren't told apart. Wavenumbers are with the slab held still, so by the reduced mass the stretch of a bond to one of its atoms is too low, by up to about half where that atom is much the lighter. The layer is held still too, so the stretch of a heavy atom's bond to one of its light atoms can be several times too low. The layer's copies are spectators, and whatever the equation names is added to them. Every structure has that same count, which stay whole on the slab but are arranged anew, and its energy is taken against the layer alone, as its own search arranged it, which needn't be the lowest way. What is added can squeeze the spectators into the rest of a small cell, which can cost more than on a wide face at this coverage. Only a metal atom that is added, bare or in a complex, may bond to spectators, and not if one of its ligands is their like. Any other bond to one counts as another species, and so as another step. Whether such a layer would form, or last at a process's temperature, isn't tested here. Each reactant and product is at its lowest found, in a cell of its own with the whole layer. But Cu(hfac)(cod)* was sought by landing the free molecule, so a lower form may lie behind a barrier. A path may pass through such a form, and the values still count from the given one.", "the_layer_alone_in_rev-vdW-DF2": {"copies_by_their_bonds": {"C to 1 Al": 7}, "it_rebuilds_the_face": "It moves atoms of the slab by up to about 0.9 Å."}, "search": "The learned potential PET-MAD began 32 scans, tried tops in 80 further arrangements of the spectators, and refined the lowest. DFT tried 3 of its lowest paths, and a lower one may exist. Moves between sites, of the spectators too, are taken to be faster than the step.", "known_errors": ["Against 15 barriers of small molecules on Ru, Rh, Ir and NiAl, derived from measurements (three are those of functionals that match molecular beams, one of them RPBE), the mean absolute error was 0.41 eV (46% of the mean size) in rev-vdW-DF2, 0.50 (55%) in r²SCAN+rVV10, 0.35 (39%) in optB88-vdW and 0.16 (18%) in RPBE. On average rev-vdW-DF2 put the 7 from the gas 0.56 eV (77%) too low, the 5 splittings on the surface 0.29 eV (31%) too low and the 3 recombinations 0.28 eV (22%) too high. In rev-vdW-DF2, 29 differences between them of over 0.2 eV (0.87 on average) were 58% off, and 86% had the right sign. So rev-vdW-DF2 missed our pass mark (0.2 eV and 25%, with differences under 50% off and 85% right in sign). RPBE met it. Trends between faces are barely tested. No measured case had a halogen, a precursor or a large ligand, or was on Mo or a silicide.", "In all 26 whole reactions that were checked against tabulated enthalpies (of metal halides, carbonyls and RuO₄), all four methods put the way from the gaseous precursor to the film too far uphill, by a mean 1.6 to 1.9 eV a molecule (47% to 57% of the mean size). Their spread doesn't show this error, and how it's shared among the steps is unknown.", "That check is of clean faces. Among spectators only two values were checked, water's binding among O on Ru and CO's barrier to burning among O on Rh (with 0.44 of a layer, against the measured 0.5), and the mean absolute error was 0.18 eV (20% of the mean size) in rev-vdW-DF2, 0.33 (37%) in r²SCAN+rVV10, 0.18 (21%) in optB88-vdW and 0.27 (30%) in RPBE. These are too few for a pass.", "A lower arrangement may exist. A fragment that is no step's reactant has seldom had such a start.", "Of 161 random states and tops on covered faces, a search twice as long from another seed found one lower by over 0.1 eV for 29 (18%), by 1.12 eV at most, and only a higher one for 25. It found one for 1 of the 2 that had none.", "In 14 random cases with no spin in the narrower cells, VASP's r²SCAN+rVV10 gave the saddles' heights over their two ends within 0.008 eV of this program's on average (1.0% of their mean size), and 0.04 eV at worst."], "outcome": "The top is a saddle that was converged on DFT's forces, with a negative curvature along its mode. DFT relaxations from its two sides gave the structures before and after it. Those could stop at 0.05 eV/Å, so either may be a shelf and no true minimum.", "top_above_the_reactants_eV": {"covered": {"r²SCAN+rVV10": 0.65, "optB88-vdW": 0.38, "RPBE": 0.07}}, "top_above_the_free_molecule_eV": {"covered": {"r²SCAN+rVV10": -3.06, "optB88-vdW": -3.44, "RPBE": -0.21, "signs": "agree"}}, "entrance": "PET-MAD pressed the molecule through the layer onto the slab and lifted it off in several ways, and DFT relaxed only the highest point of the lowest one or two, with the height of its centre held and springs that keep its bonds from stretching far, which can raise it. A point whose layer then moved by over 0.8 Å is passed over, so the easiest way in may be lower. It lay 3.3 Å from the slab, and at -0.58 eV against the free molecule in rev-vdW-DF2. So no clear barrier over the gas was seen, but the potential may hide one further in. The layer moved by up to 0.5 Å in that relaxation, so a point further in may lie higher.", "rates": {"about": "By transition-state theory, at kT/h over the highest in free energy of the top and the two sides, with no tunnelling, diffusion or count of equivalent paths. Where two fragments meet, a constant is per site, and is to be multiplied by both coverages. The adsorbate's atoms vibrate harmonically on a rigid slab, with imaginary modes and those under 50 cm⁻¹ raised to that, which understates the entropy of what is loosely bound. They leave out the layer's own vibrations and the entropy of its arrangements. The products apart have no energy here, so no rise to them is counted.", "°C": [200, 300, 400], "forward": {"rev-vdW-DF2_zero_point_change_to_the_top_eV": -0.01, "rev-vdW-DF2_prefactor_over_the_top_at_300_°C_per_s": "6.1e+12", "log10_rate_constant_per_s": {"rev-vdW-DF2": [8.9, 9.6, 10.1], "r²SCAN+rVV10": [5.9, 7.1, 8.0], "optB88-vdW": [8.8, 9.5, 10.0], "RPBE": [12.1, 12.2, 12.3], "range": [6.2, 5.1, 4.3], "range_without_RPBE": [3.0, 2.5, 2.1]}}, "from_the_gas": {"about": "Of an ideal gas that is trapped at every collision, and then either leaves or takes this step, on 15 sites a nm². It assumes a free way to where the path begins, which may be a ready hole in the layer, so the real chance may be orders of magnitude lower.", "collisions_per_site_and_s_at_10_Pa": [4100.0, 3800.0, 3500.0], "log10_chance_per_collision_if_the_way_in_is_free": {"rev-vdW-DF2": [0.0, 0.0, 0.0], "r²SCAN+rVV10": [0.0, 0.0, 0.0], "optB88-vdW": [0.0, 0.0, 0.0], "RPBE": [-4.9, -5.2, -5.3], "range": [4.9, 5.2, 5.3], "range_without_RPBE": [0.0, 0.0, 0.0]}}}, "in_rev-vdW-DF2": {"apart": {"Cu(hfac)(cod)*": "Cu to 2 Al; O to 1 Al (×2); C to 1 Al"}, "along_the_path": {"before": {"eV_against_the_top_on_the_structures_mesh": -0.15, "parting_Cu1–O27_Å": 2.16, "bonded": "Cu to 2 Al; O to 1 Al (×2); C to 1 Al"}, "top": {"eV_against_the_top_on_the_structures_mesh": 0.0, "parting_Cu1–O27_Å": 2.94, "bonded": "Cu to 3 Al; O to 1 Al (×2); C to 1 Al"}, "after": {"eV_against_the_top_on_the_structures_mesh": -0.44, "parting_Cu1–O27_Å": 4.78, "bonded": "Cu to 4 Al and 2 Cu; O to 1 Al (×2); C to 1 Al"}}, "at_the_top": {"bonds_to_the_slab_Å": {"Cu1–Al(s)": [2.41, 2.48, 2.98], "O22–Al(s)": [1.8], "C23–Al(s)": [2.18], "O27–Al(s)": [1.81]}, "own_bonds_Å": {"Cu1–C2": 2.14, "Cu1–C4": 2.2, "C2–C4": 1.37, "C4–C6": 1.5, "C6–C9": 1.53, "C9–C12": 1.51, "C12–C14": 1.34, "C14–C16": 1.5, "C2–C19": 1.51, "C16–C19": 1.54, "O22–C23": 1.42, "C23–C24": 1.47, "C24–C26": 1.36, "C26–O27": 1.35, "C26–C28": 1.52, "C28–F29": 1.36, "C28–F30": 1.35, "C28–F31": 1.37, "C23–C32": 1.52, "C32–F33": 1.36, "C32–F34": 1.36, "C32–F35": 1.37}, "bader_charge_e": -2.73, "bader_charges_e": {"Cu1": -0.38, "C2": -0.1, "C4": -0.1, "C6": 0.04, "C9": 0.04, "C12": -0.04, "C14": -0.04, "C16": 0.05, "C19": 0.05, "O22": -1.3, "C23": 0.08, "C24": -0.05, "C26": 0.58, "O27": -1.34, "C28": 1.69, "F29": -0.63, "F30": -0.64, "F31": -0.65, "C32": 1.67, "F33": -0.64, "F34": -0.62, "F35": -0.66}, "work_function_eV": {"the_layer_alone": 4.44, "with_it": 4.42}, "wavenumbers_cm-1": "20i 38 42 47 55 61 64 66 69 72 84 85 100 122 134 143 144 157 200 208 235 249 257 277 296 298 312 313 337 338 359 369 456 459 482 497 510 521 549 600 610 627 649 677 680 697 717 725 778 793 812 829 840 860 889 911 948 972 977 990 992 1003 1005 1017 1043 1065 1073 1082 1097 1136 1153 1169 1173 1212 1230 1237 1257 1266 1301 1306 1340 1341 1348 1387 1393 1397 1413 1427 1463 1565 1595 1663 2887 2906 2907 2926 2927 2962 2983 3001 3016 3023 3024 3047 3094", "to_the_nearest_spectators_Å": ["H10–H(l) 2.32", "H5–H(l) 2.32", "H21–H(l) 2.34"], "structure_Å": "Cu1 0.00 0.00 1.50; C2 0.51 0.15 3.57; H3 -0.14 1.00 3.83; C4 -0.14 -1.05 3.42; H5 -1.23 -1.02 3.55; C6 0.40 -2.45 3.28; H7 0.04 -3.02 4.16; H8 -0.10 -2.93 2.42; C9 1.92 -2.63 3.15; H10 2.09 -3.66 2.78; H11 2.30 -1.97 2.36; C12 2.66 -2.49 4.46; H13 2.98 -3.44 4.90; C14 2.93 -1.39 5.18; H15 3.46 -1.57 6.13; C16 2.68 0.06 4.92; H17 2.11 0.48 5.77; H18 3.65 0.59 4.95; C19 1.99 0.44 3.61; H20 2.10 1.53 3.45; H21 2.52 -0.03 2.77; O22 -1.93 1.30 1.32; C23 -2.55 2.51 1.72; C24 -1.67 3.50 2.36; H25 -2.19 4.21 3.02; C26 -0.32 3.62 2.31; O27 0.55 2.89 1.59; C28 0.35 4.62 3.24; F29 1.21 3.99 4.08; F30 -0.52 5.31 4.01; F31 1.09 5.55 2.56; C32 -3.66 2.13 2.70; F33 -4.39 3.20 3.08; F34 -3.17 1.55 3.83; F35 -4.54 1.22 2.18; Al(s) -1.35 0.95 -0.35; Al(s) 1.39 -0.01 -0.47; Al(s) -0.67 -2.21 -0.38; Al(s) -3.33 3.30 -0.16; Al(s) 0.99 3.17 -0.14; H(l) 4.26 -4.27 2.26; H(l) -2.54 -2.48 2.33; H(l) 4.84 -0.17 2.47"}}, "notes": ["On the clean face's lowest proposed path DFT found no saddle, as it only falls towards the products, so there is no top to compare."], "doubts": ["Some of these results are doubtful; see the notes after them."], "notes_on_the_results": {"doubts": ["Cu(hfac)(cod)*, with the layer, moves an atom of the slab by about 0.89 Å, so it doesn't simply lie on the face as that was cut.", "Cu(hfac)(cod)* is 0.20 eV higher in rev-vdW-DF2 in the lowest pose found with no bond past the usual limit.", "In rev-vdW-DF2 1 of 5 starts of Cu(hfac)(cod)* didn't stay as they were. The lowest of those became Cu(cod)* + hfac*, 0.10 eV below the given state, which may be short-lived.", "On PET-MAD 16 of 112 starts of Cu(hfac)(cod)* broke up, so it may split where it reaches the slab, as most of those starts put it in a ready hole in the layer. Its state is only the lowest that stayed whole.", "The top, with the layer, moves an atom of the slab by about 0.78 Å, so it doesn't simply lie on the face as that was cut."]}, "run_times": ["a search for a fragment's layers with the learned potential PET-MAD (210 atoms): 7,570 s on 16 vCPUs (AMD EPYC).", "anneals by molecular dynamics, and relaxations with a learned potential, and not DFT (138 atoms): 51 s on one shared H100.", "relaxations with a learned potential, and not DFT (138 atoms): 1 s on one shared H100.", "rev-vdW-DF2 relaxation of a slab in our DFT code, 5 runs (138 atoms): 138 to 499 s each on 16 vCPUs (AMD EPYC, Intel Xeon).", "rev-vdW-DF2 single point on a slab in our DFT code, with a search for lower electronic states, 4 runs (138 to 173 atoms): 78 to 941 s each on 16 vCPUs (AMD EPYC, Intel Xeon).", "a search for a fragment's poses with the learned potential PET-MAD (145 atoms): 3,083 s on 16 vCPUs (AMD EPYC).", "a search for a step's saddles with the learned potential PET-MAD, 2 runs (145 to 173 atoms): 1,755 to 3,107 s each on 16 vCPUs (AMD EPYC).", "a search for a fragment's poses among spectators with the learned potential PET-MAD (173 atoms): 4,825 s on 16 vCPUs (Intel Xeon).", "rev-vdW-DF2 search for a saddle and its ends in our DFT code, with the learned potential PET-MAD choosing the steps (173 atoms): 2,183 s on 16 vCPUs (AMD EPYC).", "r²SCAN+rVV10 single point on a slab in our DFT code, with a search for lower electronic states, 2 runs (138 to 173 atoms): 309 to 634 s each on 16 vCPUs (AMD EPYC, Intel Xeon).", "optB88-vdW single point on a slab in our DFT code, with a search for lower electronic states, 2 runs (138 to 173 atoms): 90 to 101 s each on 16 vCPUs (AMD EPYC).", "RPBE single point on a slab in our DFT code, with a search for lower electronic states, 2 runs (138 to 173 atoms): 76 to 106 s each on 16 vCPUs (AMD EPYC).", "rev-vdW-DF2 force constants of an adsorbate by finite differences in our DFT code, 6 runs (173 atoms): 927 to 1,918 s each on 16 vCPUs (AMD EPYC, Intel Xeon)."]}